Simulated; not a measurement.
{"formula": "FeNbO4", "space_group": "Pna2_1", "property": "Bader charges", "method": {"name": "r²SCAN+U (U = 2.5 eV on Fe), with Bader's analysis of the density", "program": "our DFT code", "known_error": "In our tests on over 100 crystals, our DFT code's and VASP's mean charges of an element differed by 0.01 e in the median, and by about 0.3 e at most, in perchlorates, where our DFT code's match a calculation with all the electrons."}, "notes": ["A Bader charge is not an oxidation state: in a salt it's usually smaller, and in an alloy it also counts how the atoms share the space.", "Our own script averages the atoms' charges, and gives any maximum of the density on a bond between two like atoms of a non-metal or metalloid to those atoms.", "The remaining notes are on the crystal's structure and ground state.", "In our tests on oxides, the gap in r²SCAN with a U missed measured ones by 0.5 eV on average, and was about as often too wide as too narrow.", "r²SCAN+U can choose the wrong magnetic order, or give one to a crystal that really has none."], "caution": "The crystal's structure or ground state is in some doubt; see the notes after the results.", "structure": {"cell": {"a": 5.613, "b": 9.345, "c": 5.014}, "sites": [["Fe", "4a", 0.0728, 0.1186, 0], ["Nb", "4a", 0.077, 0.6285, 0.0231], ["O", "4a", 0.1241, 0.2404, 0.3363], ["O", "4a", 0.1384, 0.0143, 0.6672], ["O", "4a", 0.134, 0.5092, 0.6765], ["O", "4a", 0.1402, 0.7398, 0.3306]], "relaxed_in": "r²SCAN+U (U = 2.5 eV on Fe)", "starting_structure": "a calculated one from the Materials Project"}, "values": {"mean_charges_e": {"Fe": 1.97, "Nb": 2.88, "O": -1.21}, "mean_basin_volumes_Å3": {"Fe": 7.7, "Nb": 9.1, "O": 12.3}}, "ground_state": {"method": "r²SCAN+U", "program": "our DFT code", "energy_above_hull_meV_per_atom": 20, "magnetic_order": "antiferromagnetic"}, "notes_on_the_results": {"notes": ["The remaining notes are on the crystal's structure and ground state.", "The crystal lies 20 meV per atom above another structure of this formula, a measured one (COD 2002235) in space group P2/c."]}, "run_times": {"this_property": ["Our DFT code, r²SCAN+U single point with Bader charges (24 atoms, 150 k-points, spin-polarised): 92 s on 16 vCPUs (Intel Xeon)."]}}